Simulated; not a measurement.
{"formula": "ZnH4C4O4", "space_group": "C2/c", "property": "dielectric response", "method": {"name": "r²SCAN perturbation theory, at 0 K", "program": "dft"}, "notes": ["Harmonic stretches of bonds to H lie several per cent above the real ones.", "Any group that turns in the real crystal, and would add to the static permittivity, is held here in one orientation.", "The indices and the reflectance, at normal incidence, hold well below the gap and above the vibrations, and the polarisability is by Clausius and Mossotti's relation. A single permittivity is a mean over directions, and the single index and the reflectance follow from the mean electronic permittivity. The principal indices are listed lowest first, and the birefringence is their spread.", "Tensors have x along a and y in the plane of a and b, and a Born tensor is that of the atom at its site's listed position, with a row for each direction of the field. An element's sites are numbered in the structure's order.", "The listed frequencies are harmonic, at Γ and transverse, with each degenerate set given once. Stability away from Γ wasn't calculated.", "The remaining notes are on the crystal's structure and ground state.", "The gap in r²SCAN is typically 20 to 30% too narrow, by our tests."], "values": {"static_permittivity": 3.87, "electronic_permittivity": 2.47, "ionic_permittivity": 1.4, "refractive_index": 1.57, "principal_refractive_indices": [1.495, 1.579, 1.636], "birefringence": 0.14, "reflectance_below_the_gap": 0.049, "electronic_polarisability_Å3_per_formula_unit": 10.5, "static_permittivity_tensor": [[4.55, 0, 0.04], [0, 3.68, 0], [0.04, 0, 3.38]], "electronic_permittivity_tensor": [[2.5, 0, 0.21], [0, 2.49, 0], [0.21, 0, 2.41]], "born_charges_e": [{"site": "Zn", "mean": 2.16, "tensor": [[2.3, 0, -0.08], [0, 2.31, 0], [0.26, 0, 1.87]]}, {"site": "H1", "mean": 0.07, "tensor": [[0.12, 0.01, -0.03], [-0.07, 0.03, 0], [-0.06, 0.02, 0.05]]}, {"site": "H2", "mean": 0.06, "tensor": [[-0.01, -0.04, 0.05], [-0.06, 0.15, -0.07], [-0.02, -0.02, 0.04]]}, {"site": "C1", "mean": -0.08, "tensor": [[0.07, 0.05, -0.03], [0.19, -0.25, -0.12], [0.11, -0.27, -0.05]]}, {"site": "C2", "mean": 1.64, "tensor": [[1.99, 0.64, 1.13], [1.09, 1.5, 0.06], [0.66, -0.53, 1.43]]}, {"site": "O1", "mean": -1.37, "tensor": [[-1.53, -0.95, -0.04], [-0.84, -1.61, 0.18], [-0.12, 0.19, -0.97]]}, {"site": "O2", "mean": -1.4, "tensor": [[-1.78, -0.16, -1.05], [-0.58, -0.97, -0.27], [-0.7, 0.15, -1.44]]}], "infrared_active_frequencies_cm-1": [82, 88, 123, 124, 147, 155, 170, 189, 270, 302, 359, 360, 563, 567, 599, 600, 708, 714, 803, 807, 964, 965, 1199, 1199, 1259, 1259, 1405, 1411, 1454, 1474, 1540, 1550, 3057, 3057, 3096, 3096], "permittivity_that_each_adds": [0.09, 0.0, 0.01, 0.05, 0.3, 0.02, 0.14, 0.09, 0.18, 0.13, 0.01, 0.12, 0.0, 0.0, 0.0, 0.01, 0.01, 0.02, 0.01, 0.0, 0.0, 0.0, 0.0, 0.0, 0.0, 0.01, 0.01, 0.02, 0.03, 0.01, 0.09, 0.03, 0.0, 0.0, 0.0, 0.0], "other_optical_frequencies_cm-1": [51, 91, 95, 129, 129, 139, 145, 163, 175, 295, 307, 396, 398, 474, 477, 581, 585, 776, 777, 976, 977, 1030, 1031, 1097, 1098, 1318, 1320, 1362, 1365, 1417, 1418, 1475, 1476, 1561, 1564, 3047, 3047, 3078, 3078], "highest_polar_longitudinal_frequency_cm-1": 3096}, "structure": {"cell": {"a": 7.09, "b": 6.622, "c": 11.725, "beta": 102.52}, "sites": [["Zn", "4e", 0, 0.0177, 0.25], ["H", "8f", 0.1194, 0.3564, 0.5914], ["H", "8f", 0.2145, 0.4969, 0.4932], ["C", "8f", 0.0985, 0.4966, 0.5412], ["C", "8f", 0.1338, 0.3322, 0.1278], ["O", "8f", 0.0071, 0.1955, 0.1185], ["O", "8f", 0.2133, 0.1728, 0.7929]], "relaxed_in": "r²SCAN", "starting_structure": "a measured one from the Crystallography Open Database"}, "ground_state": {"method": "r²SCAN", "program": "dft", "energy_above_hull_meV_per_atom": 104, "magnetic_order": "none"}, "notes_on_the_results": {"notes": ["Of the 1.40 that the ions add to the mean permittivity, 0.30 comes from the vibration at 147 cm⁻¹ (kinetic energy 67% O, 15% C and 13% Zn), 0.18 from that at 270 cm⁻¹ (35% O, 35% Zn and 27% C) and 0.14 from that at 170 cm⁻¹ (64% O and 21% C). The polar vibrations' mean frequency, weighted by what each adds and taken over inverse squares, is 177 cm⁻¹.", "The lowest optical vibration's kinetic energy is 48% O, 39% Zn and 13% C, and the highest one's 91% H.", "The structure's symmetry forbids piezoelectricity."], "on_the_method": {"known_error": "In our tests against measurements, in r²SCAN, electronic permittivities of main-group and closed-shell compounds were typically 4% too high (65 crystals), and static ones under 20 were 4% off (85, mostly measured at room temperature), but no tested crystal was molecular or hydrogen-bonded."}}, "run_times": {"this_property": ["r²SCAN DFPT Γ-point phonons, permittivity and Born charges with their ground state (26 atoms, 48 k-points, further k-points of its own for the field's response): 35 s on 16 vCPUs (AMD EPYC)."]}}